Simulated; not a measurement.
{"formula": "Bi2GeSe4", "space_group": "R3m", "property": "second-order optical susceptibility", "method": {"name": "r²SCAN perturbation theory to third order, for the electrons at low frequency with the ions held, on the structure from r²SCAN+rVV10", "program": "The DFT code, with our own scripts for the figures over directions", "known_error": "The error of these figures isn't known, since our tests against measurement counted no such run."}, "notes": ["The response has local fields but no excitons, and keeps r²SCAN's own gap, which is about 0.5 eV on its k-mesh, though a mesh can miss the band edges.", "Where a cation has a lone pair, as Pb, Bi and Sn can, r²SCAN can greatly overstate the polar distortion, as it did in PbTiO₃ and Sn₂P₂S₆.", "The remaining notes are on the crystal's structure and ground state.", "Without spin–orbit coupling, the gap in r²SCAN+rVV10 of a compound of Pb, Bi or Po can be far wider than the real one, as it is in PbTe and Bi₂Te₃.", "With spin–orbit coupling a gap in r²SCAN+rVV10 is usually too narrow, so it needn't be nearer the real one than the gap without."], "caution": "Some of these results are doubtful; see the notes after them.", "values": {"powder_d_pm_per_V": null, "largest_d_with_pump_and_harmonic_polarised_alike_pm_per_V": null}, "structure": {"cell": {"a": 4.068, "c": 39.996}, "sites": [["Bi", "3a", 0, 0, 0], ["Bi", "3a", 0, 0, 0.4317], ["Ge", "3a", 0, 0, 0.5709], ["Se", "3a", 0, 0, 0.1378], ["Se", "3a", 0, 0, 0.2927], ["Se", "3a", 0, 0, 0.7147], ["Se", "3a", 0, 0, 0.8736]], "relaxed_in": "r²SCAN+rVV10", "starting_structure": "a calculated one, made by putting other elements into a structure from the Materials Project or the Crystallography Open Database and relaxing it with the learned potential PET-OMat"}, "ground_state": {"method": "r²SCAN+rVV10", "program": "dft", "energy_above_hull_meV_per_atom": 47, "magnetic_order": "none"}, "notes_on_the_results": {"notes": ["This run failed a check, so its figures are only in these notes, as calculated, and aren't given as values. In r²SCAN+rVV10 the least direct gap is only 0.39 eV, under our limit of 0.7 eV, below which a response of third order depends strongly on the gap, and may not be converged.", "d = χ⁽²⁾/2 in pm/V, with x along a and z along c: d₂₂ = −2101, d₃₁ = +1771, d₃₃ = +1395, and symmetry gives the rest.", "Kurtz and Perry's root mean square over orientations, as for a powder, is 2467 pm/V. With the pump and its harmonic polarised alike, d reaches 3536 pm/V, at θ = 62° from z and φ = 30° from x.", "The electrons' refractive index at low frequency is 4.814 for light polarised across c and 4.107 along it. Miller's ratio, the powder's d over the cube of the mean susceptibility of 20.1, is 0.305 pm/V. The run bounds its own numerical error at 3.77 pm/V in an entry of d.", "Spin–orbit coupling, which this response leaves out, closes the crystal's calculated gap, and if it closes the real one these values don't hold.", "The remaining notes are on the crystal's structure and ground state.", "Another structure of this formula, one built by analogy with a form of PbBi₂Se₄, in space group R-3m, lies 20 meV per atom below the crystal."]}, "run_times": {"this_property": ["r²SCAN DFPT Raman tensors and χ⁽²⁾ with their ground state (7 atoms, 64 k-points, 5,488-point k-mesh for the density and further k-points of its own for the field's response): 58 min on 16 vCPUs (AMD EPYC)."]}}